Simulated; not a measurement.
{"formula": "Rb2MoI2Cl4", "space_group": "I4/mmm", "property": "magnetic ground state among collinear orders", "method": {"name": "r²SCAN+U+rVV10 (U = 2.7 eV on Mo)", "program": "dft", "known_error": "On oxides and halides with a U in our tests, it told rightly whether a magnet has a net moment or is an antiferromagnet in 158 of 184, missed measured ordered moments by 0.3 μB on average, and gave an order to 10 of 11 that really have none. Its competing phases and elements may have used any of our builds. Put on one zero, their energies agreed within 0.13 meV per atom in nine of ten, but about one magnetic run in fifty ended in another state."}, "notes": ["The moments are spins alone, and a site's is that within a sphere whose radius is about 0.4 of its atom's shortest bond. That holds only a third to three quarters of a 4d or 5d ion's spin.", "The values with spin–orbit coupling rest on a further run, with no atom moved and the spins started along c. All the others leave it out."], "caution": "Some of these results are doubtful; see the notes after them.", "structure": {"cell": {"a": 7.385, "c": 10.691}, "sites": [["Rb", "4d", 0, 0.5, 0.25], ["Mo", "2a", 0, 0, 0], ["I", "4e", 0, 0, 0.2622], ["Cl", "8h", 0.2282, 0.2282, 0]], "relaxed_in": "r²SCAN+U+rVV10 (U = 2.7 eV on Mo)", "starting_structure": "a calculated one, made by putting other elements into a structure from the Materials Project or the Crystallography Open Database and relaxing it with the learned potential PET-OMat"}, "values": {"magnetic_order": "antiferromagnetic", "kind_of_order_is_decided_in_this_method": true, "net_moment_μB_per_formula_unit": 0.0, "site_moments_μB": {"Mo": [1.43, -1.43]}, "with_spin_orbit": {"sizes_of_spin_moments_μB": {"Mo": 1.43}}, "without_it_on_the_same_k_points": {"sizes_of_spin_moments_μB": {"Mo": 1.43}}, "list_of_orders": [{"order": "the ground state's order (spins opposed in none of the Mo–Mo pairs at 7.38 Å and all at 7.48 Å)", "energy_meV_per_magnetic_atom": -5.8}, {"order": "spins opposed in half of the Mo–Mo pairs at 7.38 Å and half at 7.48 Å", "energy_meV_per_magnetic_atom": -3.0}, {"order": "spins opposed in all of the Mo–Mo pairs at 7.38 Å and half at 7.48 Å", "energy_meV_per_magnetic_atom": -3.0}, {"order": "parallel spins", "energy_meV_per_magnetic_atom": 0}]}, "ground_state": {"method": "r²SCAN+U+rVV10", "program": "dft", "energy_above_hull_meV_per_atom": 84}, "notes_on_the_results": {"notes": ["By their coarse meshes of k-points, the list's energies can be several meV off.", "The crystal's relaxation began in space group Fmmm with 9 atoms in the primitive cell, and ended within 0.03 Å of the higher symmetry of space group I4/mmm.", "Spins are parallel out to 7.38 Å, and opposed in all of the Mo–Mo pairs at 7.47 Å and in none at 10.44 Å. The spins form alternating (001) layers, 5.3 Å apart. With its spins parallel, the net moment is 2.00 μB per formula unit, which counts the spin outside the spheres too.", "This is the lowest state found from five collinear starts. The list's distances and energies, per Mo, are from rougher runs with fewer k-points, on the structure relaxed from parallel spins. With the two compared states relaxed and with the full k-points, this state lies 5.8 meV per Mo below parallel spins. The list leaves out the state without moments, which lies at +1713.", "The electrons with a U may settle in several states, and this is the lowest that a search found in this cell.", "The gap in r²SCAN+U+rVV10 may be too narrow, but a U on Mo or W can also open a gap in a crystal that is really a metal."]}}